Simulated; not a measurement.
{"formula": "KLiZnH4", "space_group": "P6_3", "property": "electric field gradients and quadrupole couplings", "method": {"name": "r²SCAN", "program": "dft", "known_error": "In our tests on 74 crystals, 83 quadrupole couplings of various elements lay typically 10% from the measured ones, and within 25% four times in five, though small ones can be far off."}, "notes": ["The gradients are for atoms at rest. Vzz is the tensor's principal value of largest size. A coupling is the size of eQVzz/h, for the isotope's tabulated quadrupole moment Q (Stone, IAEA, INDC(NDS)-0833, 2021). A site's number counts its element's sites in the structure's order.", "Our tests had no ²H.", "The remaining notes are on the crystal's structure and ground state.", "The gap in r²SCAN is typically 20 to 30% too narrow, by our tests."], "structure": {"cell": {"a": 5.119, "c": 8.737}, "sites": [["K", "2a", 0, 0, 0], ["Li", "2b", "1/3", "2/3", 0.2018], ["Zn", "2b", "1/3", "2/3", 0.8017], ["H", "2b", "1/3", "2/3", 0.99], ["H", "6c", 0.0302, 0.6683, 0.7467]], "relaxed_in": "r²SCAN", "starting_structure": "a calculated one, made by putting other elements into a structure from the Materials Project or the Crystallography Open Database and relaxing it with the learned potential PET-OMat"}, "values": {"sites": {"K": {"Vzz_1e21_V_per_m2": -0.91, "asymmetry": 0.0, "isotope": "39K", "quadrupole_coupling_size_MHz": 1.33, "highest_NQR_line_MHz": 0.666}, "Li": {"Vzz_1e21_V_per_m2": 0.065, "asymmetry": 0.0, "isotope": "7Li", "quadrupole_coupling_size_MHz": 0.063, "highest_NQR_line_MHz": 0.032}, "Zn": {"Vzz_1e21_V_per_m2": 1.3, "asymmetry": 0.0, "Vzz_axis": "along c (towards a neighbouring H)", "isotope": "67Zn", "quadrupole_coupling_size_MHz": 3.85, "highest_NQR_line_MHz": 1.15}, "H1": {"Vzz_1e21_V_per_m2": 0.93, "asymmetry": 0.0, "isotope": "2H", "quadrupole_coupling_size_MHz": 0.065, "highest_NQR_line_MHz": 0.048}, "H2": {"Vzz_1e21_V_per_m2": 0.8, "asymmetry": 0.2, "isotope": "2H", "quadrupole_coupling_size_MHz": 0.055, "highest_NQR_line_MHz": 0.044}}}, "ground_state": {"method": "r²SCAN", "program": "dft", "energy_above_hull_meV_per_atom": 0, "magnetic_order": "none"}, "run_times": {"this_property": ["r²SCAN single point with electric field gradients (14 atoms, 320 k-points): 18 s on 4 vCPUs (Intel Xeon)."]}}